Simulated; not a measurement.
{"formula": "CaF2", "space_group": "Fm-3m", "property": "sound speeds, the Debye temperature, and rough estimates of the thermal conductivity", "method": {"name": "Christoffel's equation for sound, starting from the crystal as relaxed in AM05", "program": "VASP 6.6.1", "run_in": "AM05", "by_quantity": ["Debye temperature, longitudinal speed of sound, transverse speed of sound: AM05, from the elastic constants"], "in_general": "The elastic constants, from strained cells in the ground state's own method, give the speeds and the Debye temperature. Cahill's model gives the conductivity of a glass, and Slack's formula a rough one for the crystal, with no scattering calculated and the anharmonicity guessed from Poisson's ratio. In our test on 51 measured crystals, with r²SCAN's elastic constants, Slack's was typically off by a factor of 2.6, either way. The ground state's own program gives the stresses. Our own scripts fit the elastic constants to them, and apply the published formulas."}, "values": {"longitudinal_sound_speed_of_a_polycrystal_in_km/s": 6.48, "shear_sound_speed_of_a_polycrystal_in_km/s": 3.54, "Debye_mean_of_the_sound_speeds_in_km/s": 3.91, "highest_sound_speed_in_any_direction_in_km/s": 7.07, "lowest_sound_speed_in_any_direction_in_km/s": 3.1, "acoustic_impedance_of_a_polycrystal_in_MRayl": 20.8, "Debye_temperature_from_the_elastic_constants_in_K": 490, "least_lattice_thermal_conductivity_at_300_K_by_Cahill's_model_in_W/(m_K)": 1.12, "lattice_thermal_conductivity_at_300_K_by_Slack's_formula_in_W/(m_K)": 12.7}, "structure": {"cell": {"a": 5.448}, "sites": [["Ca", "4a", 0, 0, 0], ["F", "8c", 0.25, 0.25, 0.25]], "relaxed_in": "AM05", "starting_structure": "a measured one from the Crystallography Open Database"}, "notes_on_the_results": {"notes": ["Sound, from the elastic constants by VASP's AM05: in a polycrystal 6.48 km/s lengthwise and 3.54 in shear, from a bulk modulus of 81.1 GPa, a shear modulus of 40.3 GPa and a density of 3.21 g/cm³. Its acoustic impedance is 20.8 MRayl.", "The three waves' speeds in km/s are 7.07, 3.10 and 3.10 along a. Over all directions they range from 3.10 to 7.07.", "Debye temperature: 490 K, from a mean speed of 3.91 km/s, which is over the single crystal's directions and weights the slowest waves most.", "Cahill's model gives 1.12 W/(m K) at 300 K for the conductivity that its lattice would have as a glass, which is roughly the least that it could have.", "Slack's formula gives 13 W/(m K) at 300 K, for 3 atoms in the primitive cell and a Grüneisen parameter of 1.69, which is only guessed from Poisson's ratio, 0.29. No scattering of phonons was calculated."]}, "run_times": {"this_calculation": ["The learned potential PET-OMat, finite-difference Hessian to precondition DFT's relaxation, 2 runs (3 atoms): 10 s each on 4 vCPUs (AMD EPYC).", "VASP, AM05 relaxation in a fixed cell for the elastic constants, 2 runs (3 atoms, 432 k-points): 20 s (2 steps) and 41 s (3 steps) on 16 vCPUs (AMD EPYC).", "Together these used 18 vCPU-minutes."]}}